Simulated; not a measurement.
{"formula": "Gd2O2S", "space_group": "P-3m1", "property": "infrared spectrum", "method": {"name": "r²SCAN, from the harmonic vibrations at Γ and the Born charges, with those charges from Berry phases, and with the electronic permittivity in HSE06", "program": "dft", "known_error": "In our tests of r²SCAN on 200 measured infrared and Raman lines of 41 crystals, half of the frequencies were within 1.6% and nine in ten within 7%, soft ones worst, but no intensity was compared with a measurement; none of those tests was on a magnet."}, "notes": ["By symmetry, the optical modes are 2A1g + 2Eg, seen in Raman spectra alone; and 2A2u + 2Eu, seen in infrared spectra alone.", "Only a few kinds of bond are examined in naming a mode's motion, so it may also stretch others.", "The magnetic order has less symmetry than the atoms, and the modes are averaged over its domains, so any splitting that it causes is left out.", "The lines are at their harmonic, transverse frequencies. Stability away from Γ wasn't calculated. Intensities are areas, averaged over directions and for a mole of the formula as it's written. A relative one has the largest as 100, and is null where symmetry forbids the line. Brackets give the direction of the field that is absorbed. Only the main shares of the kinetic energy are given.", "The remaining notes are on the crystal's structure and ground state.", "The gap in r²SCAN is typically 20 to 30% too narrow, by our tests.", "r²SCAN can choose the wrong magnetic order, or give one to a crystal that really has none."], "caution": "Some of these results are doubtful; see the notes after them.", "structure": {"cell": {"a": 3.854, "c": 6.67}, "sites": [["Gd", "2d", "1/3", "2/3", 0.2816], ["O", "2d", "1/3", "2/3", 0.6288], ["S", "1a", 0, 0, 0]], "relaxed_in": "r²SCAN", "starting_structure": "a measured one from the Crystallography Open Database"}, "values": {"infrared_active_lines": 4, "strongest_line_cm-1": 350, "its_intensity_km_per_mol": 1839, "total_intensity_km_per_mol": 3788, "highest_polar_longitudinal_frequency_cm-1": 550, "lines": [{"frequency_cm-1": 105, "symmetry": "Eg", "relative_intensity": null, "raman_active": true, "kinetic_energy": "Gd 98%"}, {"frequency_cm-1": 191, "symmetry": "A1g", "relative_intensity": null, "raman_active": true, "kinetic_energy": "Gd 99%"}, {"frequency_cm-1": 201, "symmetry": "Eu (⊥ c)", "relative_intensity": 35, "raman_active": false, "kinetic_energy": "S 89%"}, {"frequency_cm-1": 237, "symmetry": "A2u (∥ c)", "relative_intensity": 40, "raman_active": false, "kinetic_energy": "S 74%"}, {"frequency_cm-1": 350, "symmetry": "Eu (⊥ c)", "relative_intensity": 100, "raman_active": false, "kinetic_energy": "O 91%", "motion": "stretches Gd–O"}, {"frequency_cm-1": 415, "symmetry": "Eg", "relative_intensity": null, "raman_active": true, "kinetic_energy": "O 98%", "motion": "stretches Gd–O"}, {"frequency_cm-1": 432, "symmetry": "A2u (∥ c)", "relative_intensity": 31, "raman_active": false, "kinetic_energy": "O 80%, S 18%", "motion": "stretches Gd–O"}, {"frequency_cm-1": 444, "symmetry": "A1g", "relative_intensity": null, "raman_active": true, "kinetic_energy": "O 99%", "motion": "stretches Gd–O"}]}, "ground_state": {"method": "r²SCAN", "program": "dft", "energy_above_hull_meV_per_atom": 0, "magnetic_order": "antiferromagnetic"}, "notes_on_the_results": {"notes": ["Those differ slightly, which adds to the error of any difference between the runs, and can by itself fail a check.", "The field's k-mesh was a little too coarse. So HSE06's response is corrected by half of the change that PBEsol shows from that mesh to a converged one, since HSE06's electronic permittivity changed by about that share in our tests. Uncorrected, the mean electronic permittivity is 4.61. In our tests HSE06's electronic permittivity was 5% below the measured one in MnO, and 7 to 25% below PBEsol+U's in four oxides.", "The Born charges, as means over directions and each element's atoms, are 3.88 for Gd, −2.74 for O and −2.28 for S."]}, "run_times": {"this_property": ["r²SCAN finite-difference Γ-point phonons with their ground state (10 atoms, 48 k-points, spin-polarised): 93 s on 16 vCPUs (Intel Xeon).", "r²SCAN single point with Berry-phase polarisation, 6 runs (10 atoms, 144 k-points, spin-polarised): 25 to 52 s each on 4 vCPUs (Intel Xeon), summing to 4.5 min.", "r²SCAN single point with Berry-phase polarisation, 5 runs (10 atoms, 144 k-points, spin-polarised): 13 to 21 s each on 16 vCPUs, summing to 85 s.", "HSE06 single point (10 atoms, 16 k-points, spin-polarised): 21 s on 16 vCPUs (Intel Xeon).", "HSE06 DFPT permittivity and Born charges with their ground state (10 atoms, 16 k-points, spin-polarised): 12 min on 16 vCPUs (Intel Xeon).", "PBEsol single point, 2 runs (10 atoms, spin-polarised): 11 s (48 k-points) and 22 s (240 k-points) on 4 vCPUs.", "PBEsol single point with band energies (10 atoms, 240 k-points, bands at 104 k-points, spin-polarised): 14 s on 16 vCPUs (Intel Xeon).", "PBEsol single point with band energies (10 atoms, 240 k-points, bands at 10 k-points, spin-polarised): 24 s on 4 vCPUs (Intel Xeon).", "PBEsol DFPT permittivity and Born charges with their ground state (10 atoms, 16 k-points, spin-polarised): 90 s on 4 vCPUs (Intel Xeon).", "PBEsol DFPT permittivity and Born charges with their ground state (10 atoms, 80 k-points, further k-points of its own for the field's response, spin-polarised): 50 s on 16 vCPUs (Intel Xeon).", "Together these used 4.9 vCPU-hours."]}}